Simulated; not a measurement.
{"formula": "Ca3AgGa", "space_group": "Cmcm", "property": "optical response and colour of a metal", "method": {"name": "r²SCAN", "program": "dft", "known_error": "In our tests on 21 metals, its reflectance near 633 nm missed the measured one by 4 percentage points in the median, but by 19 to 28 in copper, TiN and AuAl₂, and in an earlier test by 38 in VN."}, "notes": ["The spectrum is that of independent particles, without local fields or spin–orbit coupling. The free electrons' damping isn't calculated, but taken as 0.1 eV. The transitions between bands are smeared by 0.1 eV, and their lifetimes, which would smooth peaks and dips, are left out.", "A reflectance is a flat surface's at normal incidence, and the colour is that of its mirror reflection in daylight. They and ε are means over polarisations. The film is free-standing and has that mean ε, and the sunlight is AM1.5G. The sphere is far smaller than the wavelength, and a value for a range is a mean over photon energy.", "r²SCAN puts the filled d bands of Ag too high, so any transitions from them begin too low, in a true metal by some tenths of an eV.", "The lowest plasmon is taken as the first energy at which ε₁ rises through zero with an ε₂ under 2, or under 5 if that zero is sharp. The strongest peak of energy loss can lie far higher. Over 8 eV ε₁ often grazes zero, so the plasmon can be many eV wide, and another zero could have counted. Its energy hasn't been tested against measurement."], "structure": {"cell": {"a": 5.237, "b": 20.585, "c": 5.227}, "sites": [["Ca", "4c", 0, 0.0751, 0.25], ["Ca", "4c", 0, 0.2492, 0.25], ["Ca", "4c", 0, 0.4231, 0.25], ["Ag", "4c", 0, 0.6615, 0.25], ["Ga", "4c", 0, 0.8415, 0.25]], "relaxed_in": "r²SCAN", "starting_structure": "a calculated one from the Alexandria database"}, "values": {"unscreened_plasma_energy_of_free_electrons_eV": 3.99, "least_unscreened_plasma_energy_over_polarisations_eV": 3.32, "polarisation_of_plasmon_and_onset": "along c", "lowest_plasmon_eV": 10.55, "interband_onset_eV": null, "reflectance_percent": {"450 nm": 42, "550 nm": 64, "633 nm": 70, "650 nm": 72}, "permittivity_at_633_nm": {"ε1": -8.6, "ε2": 6.5}, "interband_ε2": {"0.5 eV": 78, "0.75 eV": 37, "1 eV": 24, "1.25 eV": 19, "1.5 eV": 13, "2 eV": 6.0, "3 eV": 5.5, "5 eV": 4.4}, "plasmonic_quality_−ε1/ε2_at_633_nm": 1.3, "colour_CIELAB": {"L*": 82, "a*": 3, "b*": 20, "C*": 20}, "sunlight_absorbed_by_an_opaque_piece_percent": 33, "daylight_through_a_10_nm_film_percent": 56, "width_of_hyperbolic_range_eV": 0.0, "absorption_of_a_small_sphere_in_water_um2_per_um3": {"400 to 700 nm": 42, "700 to 1350 nm": 5.8}, "mean_interband_ε2_from_800_to_2500_nm": 29}, "ground_state": {"method": "r²SCAN", "program": "dft", "energy_above_hull_meV_per_atom": 44, "magnetic_order": "none"}, "notes_on_the_results": {"notes": ["The free electrons' plasma energy is 3.99 eV (4.2 along a, 3.3 along b and 4.4 along c). The plasmon is given for light polarised along c, where the crystal conducts best. That polarisation's ε₁ first rises through zero at 4.46 eV, but with an ε₂ of 3.4 that is too damped to count as a plasmon. With such a loss a zero counts only if its width is under a fifth of its energy, and this one's width is 2.06 eV. The lowest zero that is sharp, or has little loss, is the plasmon at 10.55 eV.", "Up to 8 eV, the mean ε₂ of the transitions between bands has local peaks of 5.5 at 3.0 eV and 4.4 at 5.0 eV. For light polarised along c, the ε₂ of the transitions between bands is already over 1 at 0.3 eV, the lowest energy that is looked at, so no onset is given. A clear window, in which it stays under 1 just above the plasmon, is looked for only where the plasmon lies under 5 eV.", "At 633 nm, by axis, ε is −8.8 + 7.9i along a, −9.4 + 4.5i along b and −7.6 + 7.1i along c. Depending on the polarisation, it reflects 68% along a, 78% along b and 66% along c, a contrast of 12 points.", "Between 0.5 and 5 eV, a small sphere of it in water absorbs with its most prominent peak at 2.36 eV, where its cross-section for each volume is 64 μm² per μm³ and ε is −3.5 + 2.9i for the polarisation that absorbs most. By 5 eV that cross-section has risen further, to 82. The sphere's plasmon needs ε₁ near −3.5 and a small ε₂.", "From 4.39 eV to 4.67 eV, ε₁ is negative for one polarisation and positive for another, and that is the widest of several such stretches. But to count as hyperbolic it has to be larger in size than ε₂ in both, and no such range is 0.05 eV wide. Within that stretch it comes nearest at 4.48 eV, where ε is −0.37 + 3.3i along a, 0.38 + 3.3i along b and 0.05 + 3.4i along c."]}, "run_times": {"this_property": ["r²SCAN single point with independent-particle optics (10 atoms, 280 k-points, 140-point k-mesh for the optics, 171 bands, k·p interpolation between the k-points): 1.7 min on 4 vCPUs (AMD EPYC)."]}}